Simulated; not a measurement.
{"formula": "ScFe2RuC", "space_group": "P4/mmm", "property": "optical response and colour of a metal", "method": {"name": "r²SCAN", "program": "dft", "known_error": "In our tests on 21 metals, its reflectance near 633 nm missed the measured one by 4 percentage points in the median, but by 19 to 28 in copper, TiN and AuAl₂, and in an earlier test by 38 in VN."}, "notes": ["The spectrum is that of independent particles, without local fields or spin–orbit coupling. The free electrons' damping isn't calculated, but taken as 0.1 eV. The transitions between bands are smeared by 0.1 eV, and their lifetimes, which would smooth peaks and dips, are left out.", "A reflectance is a flat surface's at normal incidence, and the colour is that of its mirror reflection in daylight. They and ε are means over polarisations. The film is free-standing and has that mean ε, and the sunlight is AM1.5G. The sphere is far smaller than the wavelength, and a value for a range is a mean over photon energy. The dip is the lowest clear local minimum from 390 to 750 nm, and its place is only rough.", "These are the figures of the magnetic order that is given, and can change much with that order. The plasma energy and colour can be far off if the moments are false.", "The lowest plasmon is taken as the first energy at which ε₁ rises through zero with an ε₂ under 2, or under 5 if that zero is sharp. The strongest peak of energy loss can lie far higher. Over 8 eV ε₁ often grazes zero, so the plasmon can be many eV wide, and another zero could have counted. Its energy hasn't been tested against measurement.", "The remaining notes are on the crystal's structure and ground state.", "r²SCAN puts the magnetic metals Cr, Fe and Co too low in energy beside many of their compounds, so one that has been made can seem unstable, most of all where that element is among its competing phases.", "r²SCAN can give a metal moments that are too large, or that the real one lacks, and can choose the wrong order."], "values": {"unscreened_plasma_energy_of_free_electrons_eV": 3.06, "least_unscreened_plasma_energy_over_polarisations_eV": 2.27, "polarisation_of_plasmon_and_onset": "across c", "lowest_plasmon_eV": 11.4, "interband_onset_eV": null, "reflectance_percent": {"450 nm": 42, "550 nm": 46, "633 nm": 53, "650 nm": 53}, "permittivity_at_633_nm": {"ε1": 5.0, "ε2": 23}, "dip_in_reflectance": {"wavelength_nm": 470, "reflectance_percent": 41}, "interband_ε2": {"0.5 eV": 54, "0.75 eV": 34, "1 eV": 23, "1.25 eV": 18, "1.5 eV": 19, "2 eV": 22, "3 eV": 18, "5 eV": 9.6}, "colour_CIELAB": {"L*": 75, "a*": 4, "b*": 6, "C*": 7}, "sunlight_absorbed_by_an_opaque_piece_percent": 49, "daylight_through_a_10_nm_film_percent": 26, "width_of_hyperbolic_range_eV": 0.0, "absorption_of_a_small_sphere_in_water_um2_per_um3": {"400 to 700 nm": 12, "700 to 1350 nm": 5.5}, "mean_interband_ε2_from_800_to_2500_nm": 27}, "structure": {"cell": {"a": 3.914, "c": 4.056}, "sites": [["Sc", "1a", 0, 0, 0], ["Fe", "2e", 0, 0.5, 0.5], ["Ru", "1c", 0.5, 0.5, 0], ["C", "1d", 0.5, 0.5, 0.5]], "relaxed_in": "r²SCAN", "starting_structure": "a calculated one from the Alexandria database"}, "ground_state": {"method": "r²SCAN", "program": "dft", "energy_above_hull_meV_per_atom": 145, "magnetic_order": "antiferromagnetic"}, "notes_on_the_results": {"notes": ["The free electrons' plasma energy is 3.06 eV (3.4 across c and 2.3 along c). The plasmon is given for light polarised across c, where the crystal conducts best. That polarisation's ε₁ first rises through zero at 1.07 eV, but with an ε₂ of 18 that is too damped to count as a plasmon. The lowest zero that is sharp, or has little loss, is the plasmon at 11.40 eV.", "Up to 8 eV, the mean ε₂ of the transitions between bands has local peaks of 24 at 1.9 eV, 21 at 3.3 eV and 7.0 at 7.0 eV. For light polarised across c, the ε₂ of the transitions between bands is already over 1 at 0.3 eV, the lowest energy that is looked at, so no onset is given. A clear window, in which it stays under 1 just above the plasmon, is looked for only where the plasmon lies under 5 eV.", "Between 0.5 and 5 eV, a small sphere of it in water absorbs with its most prominent peak at 2.56 eV, where its cross-section for each volume is 15 μm² per μm³ and ε is 3.5 + 12i for the polarisation that absorbs most. By 5 eV that cross-section has risen further, to 54. The sphere's plasmon needs ε₁ near −3.5 and a small ε₂.", "From 0.3 eV, the lowest energy that is looked at, to 1.07 eV, ε₁ is negative for one polarisation and positive for another, and that is the widest of several such stretches. But to count as hyperbolic it has to be larger in size than ε₂ in both, and no such range is 0.05 eV wide. Within that stretch it comes nearest at 0.35 eV, where ε is −50 + 86i across c and 30 + 70i along c."]}, "run_times": {"this_property": ["r²SCAN single point with independent-particle optics (10 atoms, 726 k-points, 363-point k-mesh for the optics, 146 bands, k·p interpolation between the k-points, spin-polarised): 2.5 min on 4 vCPUs (AMD EPYC)."]}}